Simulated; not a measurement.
{"formula": "Cu2InGaO4", "space_group": "P-3m1", "property": "point defect", "of": {"defect": "N on O's site", "site": ["O", "2d", "1/3", "2/3", 0.4177]}, "method": {"name": "r²SCAN supercell at one k-point, searched from several starting structures in PBEsol, corrected for its size, and set against HSE06's band edges", "program": "VASP 6.6.1, with our DFT code for the band edges and the permittivity, and pydefect 0.10.1 for the correction", "known_error": "Twenty-four acceptors' levels were 0.26 eV from measured ones on average, and mostly too deep, and localised holes were up to 0.8 eV too deep; formation energies were 0.5 eV off for Schottky and Frenkel pairs, nearly all in halides, and a like calculation of neutral oxygen vacancies was 0.8 eV off."}, "notes": ["Charges from +1 to −1 were calculated, in a supercell of 96 atoms whose images lie 10.9 Å apart. There, at one mean-value k-point, away from Γ, VASP relaxed nine defect structures with PBEsol, and then, with r²SCAN, the best at each charge that the defect held. A relaxation stops, often at its first step in the second functional, once it is predicted to gain under 4 meV more in the first or 8 meV in the second, and that gain is counted. One that runs out of steps may have up to 50 meV left. The size correction (after Kumagai and Oba) uses a static permittivity of 6.7 to 11.0 by axis. Of two sites it is on the one that is lowest at a charge of −1, by 0.18 eV in PBEsol. Its other charges were started only there, and on another site its levels may differ.", "Only the nearest neighbours are listed, so longer bonds may be left out.", "The remaining notes are on the crystal's structure and ground state.", "r²SCAN binds monovalent Cu in oxides too weakly against divalent Cu and the metal, by about 0.1 eV for each Cu atom in our test against measurement. So it makes Cu₂O unstable against CuO and Cu, though the real one is stable.", "r²SCAN puts Cu's and Ag's filled d levels too high, so such a compound's gap is typically 0.8 to 1.5 eV too narrow, and can close."], "caution": "Some of these results are doubtful; see the notes after them.", "structure": {"cell": {"a": 3.132, "c": 11.548}, "sites": [["Cu", "2d", "1/3", "2/3", 0.2584], ["In", "1a", 0, 0, 0], ["Ga", "1b", 0, 0, 0.5], ["O", "2d", "1/3", "2/3", 0.0992], ["O", "2d", "1/3", "2/3", 0.4177]], "relaxed_in": "r²SCAN", "starting_structure": "a calculated one from the Open Quantum Materials Database"}, "values": {"host_band_gap_eV": 1.86, "stable_charges": [0, -1], "further_charges_may_be_stable": true, "transition_levels": [{"charges": "0/-1", "above_valence_band_eV": 0.62, "below_conduction_band_eV": 1.24, "kind": "hole localised at the defect"}], "formation_energy_with_fermi_level_at_valence_band_top_eV": {"0": 3.51, "-1": 4.13}, "formation_energy_with_fermi_level_in_mid_gap_eV": 3.2, "growth_for_these_energies": {"favours_the_defect": "most", "chemical_potentials_from_elements_at_0_K_eV": {"N": -1.03, "O": -1.54}, "in_equilibrium_with": ["the phases into which the crystal would decompose, in its place", "elemental Cu", "N₂ gas at 1000 K and 1 bar", "solid CuO from the Materials Project"]}, "unpaired_electrons": {"0": 1, "-1": 0}}, "ground_state": {"method": "r²SCAN", "program": "our DFT code", "energy_above_hull_meV_per_atom": 66, "magnetic_order": "none"}, "notes_on_the_results": {"notes": ["Aligned by the mean electrostatic potential, HSE06's valence-band top lies 0.80 eV below r²SCAN's, and its conduction-band bottom 0.24 eV above r²SCAN's, whose gap is 0.83 eV with the supercell's settings. Unless it is said below, a deep level stays put while those edges move, so its depth changes by that edge's shift.", "At the level (0/−1) the hole is localised on a single Cu (one with 1 N and 1 O neighbours). Its energy is taken from the orbital that it empties, in the distorted cell with that orbital filled, since r²SCAN would spread it out, and moves with the valence-band top from r²SCAN to HSE06. In our tests holes that spread this far over their neighbours came out 0.2 to 0.3 eV too deep in a cell of the usual size. It isn't known whether the defect can turn positive, since no starting structure put a second hole into the first one's distortion.", "At a charge of −1, it has 1 Cu at 1.82 Å and 3 Ga at 1.97 Å, where O had 1 Cu at 1.84 Å and 3 Ga at 2.04 Å. At a charge of 0 the defect has the localised hole. 32% of its orbital is on one Cu, with 26% in all on three more Cu, up to 5.4 Å away. The first Cu's bond to N, of 1.82 Å, hardly changes, and its bond to O, of 1.86 Å, hardly changes.", "These energies put the crystal 66 meV per atom above its competing phases of other formulas, so it is taken as level with them, which narrows the chemical potentials' range or fixes them.", "The following capture's numbers are only for information, and aren't settled, since the carrier is loosely trapped, and in GaN such a one's emission came out 0.8 eV too low. At a charge of 0 the defect can capture an electron from the conduction-band bottom, which frees 1.24 eV. The atoms then move, by 0.7 amu^½ Å in mass-weighted distance, and give 0.19 eV to phonons, so the emission peaks at 1.05 eV. Of that relaxation, 0.14 eV is the correction for the cell's size, mostly for the ions' polarisation beyond it. The motion and its forces are only those within the cell. They relax too little within the cell for the phonons' energy to be told from noise, but by a classical estimate the band is 0.23 eV wide at half its height at 300 K. As it came, that energy is 73 meV, for a Huang–Rhys factor of 2.6, which is only for information. The two states' parabolas cross 1.4 eV up, which is the classical barrier to capture without light. Any error in HSE06's gap passes into these energies.", "Whether the perfect crystal traps a hole as deeply isn't known.", "N₂ and O₂ are taken as no richer than at 1000 K and 1 bar, and all else is at 0 K. No growth is in equilibrium with so unstable a crystal. Its own atoms' chemical potentials are on average 0.07 eV higher than those that are used, and one element's may be many times that, which would shift the formation energies, but not the levels."]}, "run_times": {"this_property": ["Our DFT code, r²SCAN single point (8 atoms, 144 k-points): 7 s on 4 vCPUs (Intel Xeon Platinum 8488C).", "Our DFT code, HSE06 single point with band energies (8 atoms, 225 k-points, bands at 3 k-points): 48 s on 16 vCPUs (AMD EPYC).", "Our DFT code, r²SCAN single point with band energies (8 atoms, 225 k-points, bands at 4 k-points): 7 s on 4 vCPUs (AMD EPYC).", "Our DFT code, r²SCAN DFPT Γ-point phonons, permittivity and Born charges with their ground state (8 atoms, 225 k-points, further k-points of its own for the field's response): 33 s on 16 vCPUs (AMD EPYC).", "pydefect, finite-size charge corrections, 12 runs: 2 to 5 s each on 4 vCPUs, summing to 31 s.", "Its runs, timed or not, include those on the perfect crystal, and any on an element, but not those behind its hull of competing phases."]}}